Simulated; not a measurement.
{"formula": "ZnInF4", "space_group": "P1", "property": "dielectric response", "method": {"name": "r²SCAN perturbation theory, at 0 K", "program": "dft", "known_error": "In our tests against measurements, in r²SCAN, electronic permittivities of main-group and closed-shell compounds were typically 4% too high (65 crystals), and static ones under 20 were 4% off (85, mostly measured at room temperature)."}, "notes": ["The indices and the reflectance, at normal incidence, hold well below the gap and above the vibrations, and the polarisability is by Clausius and Mossotti's relation. A single permittivity is a mean over directions, and the single index and the reflectance follow from the mean electronic permittivity. The principal indices are listed lowest first, and the birefringence is their spread.", "Tensors have x along a and y in the plane of a and b, and a Born tensor is that of the atom at its site's listed position, with a row for each direction of the field. An element's sites are numbered in the structure's order.", "The listed frequencies are harmonic, at Γ and transverse, with each degenerate set given once. Stability away from Γ wasn't calculated.", "The static permittivity is for a cell that keeps its shape, so it leaves out any part from a piezoelectric strain.", "The remaining notes are on the crystal's structure and ground state.", "The gap of a halide in r²SCAN is typically 25 to 35% too narrow, by our tests."], "values": {"static_permittivity": 15.8, "electronic_permittivity": 3.19, "ionic_permittivity": 12.7, "refractive_index": 1.79, "principal_refractive_indices": [1.701, 1.743, 1.905], "birefringence": 0.203, "reflectance_below_the_gap": 0.08, "electronic_polarisability_Å3_per_formula_unit": 7.51, "static_permittivity_tensor": [[18.7, 2.0, -0.6], [2.0, 10.7, -0.2], [-0.6, -0.2, 18.2]], "electronic_permittivity_tensor": [[3.27, 0.3, 0.02], [0.3, 3.36, 0.11], [0.02, 0.11, 2.94]], "born_charges_e": [{"site": "Zn1", "mean": 2.48, "tensor": [[2.33, 0.07, 0.14], [-0.04, 2.58, -0.06], [0.18, -0.06, 2.54]]}, {"site": "Zn2", "mean": 2.3, "tensor": [[2.21, -0.1, -0.26], [-0.13, 2.25, -0.02], [-0.31, 0.03, 2.45]]}, {"site": "In1", "mean": 3.03, "tensor": [[3.16, -0.05, 0.05], [0.36, 3.2, 0.08], [-0.08, 0.01, 2.74]]}, {"site": "In2", "mean": 2.81, "tensor": [[2.97, -0.06, -0.19], [-0.01, 2.8, 0.22], [-0.15, 0.11, 2.66]]}, {"site": "F1", "mean": -1.45, "tensor": [[-1.9, 0.22, 0.06], [-0.22, -0.96, 0.06], [-0.02, 0.09, -1.49]]}, {"site": "F2", "mean": -1.34, "tensor": [[-0.89, -0.27, -0.02], [-0.15, -1.48, -0.57], [0.18, -0.42, -1.65]]}, {"site": "F3", "mean": -1.39, "tensor": [[-0.99, -0.05, 0.08], [0.36, -2.05, 0.44], [0.04, 0.3, -1.14]]}, {"site": "F4", "mean": -1.18, "tensor": [[-1.12, 0.33, 0.01], [0.32, -1.05, -0.04], [0.08, -0.08, -1.36]]}, {"site": "F5", "mean": -1.17, "tensor": [[-1.24, 0.42, -0.09], [0.42, -1.11, 0.11], [-0.1, 0.17, -1.18]]}, {"site": "F6", "mean": -1.3, "tensor": [[-1.05, -0.32, -0.13], [-0.18, -1.43, -0.62], [0, -0.55, -1.41]]}, {"site": "F7", "mean": -1.37, "tensor": [[-1.5, -0.62, 0.08], [-0.59, -1.88, 0.16], [0.06, 0.13, -0.74]]}, {"site": "F8", "mean": -1.43, "tensor": [[-1.98, 0.43, 0.27], [-0.13, -0.87, 0.24], [0.11, 0.28, -1.45]]}], "infrared_active_frequencies_cm-1": [62, 78, 86, 107, 120, 130, 136, 138, 157, 159, 171, 185, 199, 203, 215, 219, 229, 232, 243, 258, 268, 283, 293, 307, 325, 331, 354, 385, 405, 418, 437, 493, 501], "permittivity_that_each_adds": [1.25, 0.39, 1.38, 2.73, 0.33, 0.64, 1.71, 0.66, 0.05, 0.19, 0.07, 0.19, 0.73, 0.0, 0.02, 0.15, 0.07, 0.36, 0.07, 0.14, 0.13, 0.12, 0.15, 0.31, 0.05, 0.06, 0.05, 0.11, 0.04, 0.21, 0.18, 0.09, 0.01], "other_optical_frequencies_cm-1": [], "highest_polar_longitudinal_frequency_cm-1": 542}, "structure": {"cell": {"a": 4.912, "b": 4.984, "c": 6.751, "alpha": 110.52, "beta": 101.36, "gamma": 95.63}, "sites": [["Zn", "1a", 0, 0, 0], ["Zn", "1a", 0.4452, 0.4657, 0.9308], ["In", "1a", 0.2564, 0.7707, 0.4523], ["In", "1a", 0.7116, 0.1981, 0.5235], ["F", "1a", 0.087, 0.0814, 0.7273], ["F", "1a", 0.2542, 0.3908, 0.1688], ["F", "1a", 0.3207, 0.4876, 0.6249], ["F", "1a", 0.3525, 0.8372, 0.0688], ["F", "1a", 0.6556, 0.1571, 0.9277], ["F", "1a", 0.8235, 0.5838, 0.8335], ["F", "1a", 0.8379, 0.5246, 0.4128], ["F", "1a", 0.9407, 0.9585, 0.2827]], "relaxed_in": "r²SCAN", "starting_structure": "a calculated one from the Alexandria database"}, "ground_state": {"method": "r²SCAN", "program": "dft", "energy_above_hull_meV_per_atom": 54, "magnetic_order": "none"}, "notes_on_the_results": {"notes": ["Of the 12.7 that the ions add to the mean permittivity, 2.73 comes from the vibration at 107 cm⁻¹ (kinetic energy 52% F, 33% In and 15% Zn), 1.71 from that at 136 cm⁻¹ (63% F, 27% Zn and 11% In) and 1.38 from that at 86 cm⁻¹ (53% In and 39% F). The lowest vibration that adds 0.1 or more is at 62 cm⁻¹ (42% Zn, 30% In and 28% F), and adds 1.25. The polar vibrations' mean frequency, weighted by what each adds and taken over inverse squares, is 109 cm⁻¹.", "The lowest optical vibration's kinetic energy is 42% Zn, 30% In and 28% F, and the highest one's 99% F."]}, "run_times": {"this_property": ["r²SCAN DFPT Γ-point phonons, permittivity and Born charges with their ground state (12 atoms, 72 k-points, further k-points of its own for the field's response): 78 s on 16 vCPUs (Intel Xeon)."]}}